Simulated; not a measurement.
{"formula": "Pd2Cu3Au3", "space_group": "Immm", "property": "band gap", "method": {"name": "HSE06, without phonons or spin–orbit coupling", "program": "dft", "known_error": "In our tests HSE06 closed several narrow gaps, of up to 0.3 eV, and an optical one of 0.75 eV. A zero can also be false where the real crystal has a lower symmetry."}, "structure": {"cell": {"a": 3.741, "b": 3.985, "c": 15.75}, "sites": [["Pd", "4i", 0, 0, 0.2526], ["Cu", "2a", 0, 0, 0], ["Cu", "4j", 0.5, 0, 0.3726], ["Au", "2c", 0.5, 0.5, 0], ["Au", "4j", 0.5, 0, 0.1232]], "relaxed_in": "r²SCAN", "starting_structure": "a calculated one from the Alexandria database"}, "values": {"band_gap_eV": 0.0, "band_gap_with_spin_orbit_eV": null}, "ground_state": {"method": "r²SCAN", "program": "dft", "energy_above_hull_meV_per_atom": 40, "band_gap_eV": 0.0, "band_gap_with_spin_orbit_eV": 0.0, "magnetic_order": "none"}, "notes_on_the_results": {"notes": ["HSE06 with spin–orbit coupling wasn't run, since so plain a metal would have no gap with it either."]}, "run_times": {"this_property": ["HSE06 single point with band energies (8 atoms, 147 k-points, bands at 13 k-points): 25 s on 16 vCPUs (AMD EPYC)."]}}